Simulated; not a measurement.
{"formula": "Ca2AcNbN4", "space_group": "Pmn2_1", "property": "effective masses", "method": {"name": "r²SCAN without spin–orbit coupling or phonons, as the bare bands' conductivity masses, averaged over each edge's carriers at 300 K", "program": "The DFT code and BoltzTraP2 26.3.1", "known_error": "In our tests against HSE06 with spin–orbit coupling, r²SCAN's mean masses were 8% off for the electrons of 12 semiconductors and 13% off for the holes of nine, which were mostly too light."}, "notes": ["A carrier's mass is the harmonic mean over directions.", "The distance to the next band is the least at one k-point, among the states within 0.1 eV of the edge.", "Spin–orbit coupling on its heavy atoms can change the masses markedly.", "Coordinates of k are in the reciprocal axes of the conventional cell.", "The remaining notes are on the crystal's structure and ground state.", "The gap in r²SCAN is typically 20 to 30% too narrow, by our tests."], "values": {"electron_mass_mₑ": 0.73, "electron_masses_by_direction_mₑ": {"along c": 0.57, "along a": 0.61, "along b": 1.4}, "electron_density_of_states_mass_mₑ": 0.8, "effective_density_of_conduction_states_at_300_K_per_cm3": 1.8e+19, "conduction_bottom_at": "Γ", "distance_to_the_next_conduction_band_eV": 0.14, "hole_mass_mₑ": 1.8, "hole_masses_by_direction_mₑ": {"along a": 0.86, "along c": 2.9, "along b": 6.7}, "hole_density_of_states_mass_mₑ": 2.4, "effective_density_of_valence_states_at_300_K_per_cm3": 9.1e+19, "valence_top_at": "zone-boundary point k = (0, 0.5, 0)", "distance_to_the_next_valence_band_eV": 0.08}, "structure": {"cell": {"a": 7.766, "b": 6.732, "c": 5.607}, "sites": [["Ca", "4b", 0.247, 0.1638, 0], ["Ac", "2a", 0, 0.3532, 0.4949], ["Nb", "2a", 0, 0.6872, 0.0223], ["N", "2a", 0, 0.3951, 0.9676], ["N", "2a", 0, 0.6978, 0.3653], ["N", "4b", 0.2145, 0.8199, 0.9238]], "relaxed_in": "r²SCAN", "starting_structure": "a calculated one from the Alexandria database"}, "ground_state": {"method": "r²SCAN", "program": "dft", "energy_above_hull_meV_per_atom": 0, "magnetic_order": "none"}, "run_times": {"this_property": ["r²SCAN single point with band energies (16 atoms, 36 k-points, bands at 42 k-points): 62 s on 4 vCPUs (Intel Xeon).", "r²SCAN single point with band energies, 4 runs (16 atoms, 36 k-points): from 43 s (bands at 159 k-points) to 86 s (bands at 320 k-points) on 16 vCPUs (Intel Xeon), summing to 4.1 min.", "BoltzTraP2, band interpolation and Boltzmann transport (16 atoms, 6 bands, 420 irreducible k-points): 4 s on 4 vCPUs (Intel Xeon).", "Together these used 71 vCPU-minutes."]}}